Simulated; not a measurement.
{"formula": "GaTaCl6", "space_group": "R-3", "property": "relaxed structure and formation energy", "method": {"name": "r²SCAN+rVV10", "program": "dft"}, "notes": ["A learned potential took the relaxation's first steps, and DFT finished it. No distortion of lower symmetry was looked for, except any that an order of spins or orbitals brings, so the crystal may be unstable against one.", "The values with spin–orbit coupling rest on a further run, with no atom moved. All the others leave it out.", "The hull is built from a list of measured and predicted phases of these elements, in the same method. Most of those were relaxed by a learned potential and then loosely by DFT, which in a few left the potential's cell as it was.", "In our tests the cohesive energies of 22 transition metals missed by 0.4 eV per atom on average, and a compound carries its elements' errors in proportion.", "The formation energy is relative to α-Ga, bcc Ta and Cl₂ molecules.", "Our list of phases has no other structure of this formula, so none was compared.", "The gap of a halide in r²SCAN+rVV10 is typically 25 to 35% too narrow, by our tests."], "values": {"formation_energy_eV_per_atom": -1.429, "energy_above_hull_meV_per_atom": 66, "cohesive_energy_eV_per_atom": 3.83, "band_gap_eV": 1.86, "gap_is_direct": false, "least_direct_gap_eV": 1.96, "density_g_per_cm3": 3.64, "volume_Å3_per_atom": 26.45, "magnetic_order": "none", "formation_energy_with_spin_orbit_eV_per_atom": -1.427, "band_gap_with_spin_orbit_eV": 1.81, "least_direct_gap_with_spin_orbit_eV": 1.91, "dimensions_of_bonding": 3, "is_polar": false, "nearest_neighbours_Å": {"Ta–Cl": 2.36, "Ga–Cl": 2.94}, "neighbours": {"Ga": "6 Cl at 2.94 Å [GaCl₆ octahedron]", "Ta": "6 Cl at 2.36 Å [TaCl₆ octahedron]", "Cl": "1 Ta at 2.36 Å and 1 Ga at 2.94 Å (Ta–Cl–Ga 127°)"}, "lowest_mixture_of_other_formulas": [{"formula": "TaCl5", "space_group": "C2/m", "share_of_atoms": 0.45, "formation_energy_eV_per_atom": -1.654, "structure_is_from": "the Materials Project"}, {"formula": "GaCl2", "space_group": "C2/m", "share_of_atoms": 0.375, "formation_energy_eV_per_atom": -1.258, "structure_is_by_analogy": true}, {"formula": "Ta2Cl5", "space_group": "Ia-3d", "share_of_atoms": 0.175, "formation_energy_eV_per_atom": -1.591, "structure_is_from": "the Materials Project"}], "energy_above_that_mixture_meV_per_atom": 66}, "structure": {"cell": {"a": 6.408, "c": 17.849}, "sites": [["Ga", "3a", 0, 0, 0], ["Ta", "3b", 0, 0, 0.5], ["Cl", "18f", 0.0436, 0.3209, 0.4242]], "relaxed_in": "r²SCAN+rVV10", "before_relaxation": {"source": "a calculated one from the Alexandria database", "space_group": "R-3", "cell": {"a": 6.752, "c": 18.421}, "sites": [["Ga", "3a", 0, 0, 0], ["Ta", "3b", 0, 0, 0.5], ["Cl", "18f", 0.0227, 0.2982, 0.4259]]}}, "notes_on_the_results": {"notes": ["Through its 6 Cl, Ga shares corners with 6 Ta. Through its 6 Cl, Ta shares corners with 6 Ga.", "The GaCl₂ in the mixture lies 30 meV per atom below a measured form, which is in space group Pnna (COD 2107309).", "No moments survive from a start with parallel spins.", "The band gap is indirect, from a point near k = (0.25, 0, 0.2) to the zone-boundary point k = (0.5, 0, 0.5). The least direct gap lies at the zone-boundary point k = (0.5, 0, 0.5). Here k is in the reciprocal axes of the conventional cell."], "on_the_method": {"known_error": "On compounds with a large volume per atom in our tests, it missed measured formation enthalpies by 0.06 eV per atom and volumes by 1.7% on average. Its competing phases and elements may have used any of our builds. Put on one zero, their energies agreed within 0.13 meV per atom in nine of ten, but about one magnetic run in fifty ended in another state."}}, "run_times": {"relaxation_and_ground_state": ["The learned potential PET-MAD, first guess at the structure, which DFT may not use (8 atoms): 10 s on 4 vCPUs (Intel Xeon).", "r²SCAN+rVV10 single point, 2 runs (8 atoms): 4 s (3×3×3 k-mesh) and 11 s (50 k-points, spin-polarised) on 4 vCPUs (Intel Xeon).", "r²SCAN+rVV10 relaxation (8 atoms, 50 k-points, 6 steps): 14 s on 4 vCPUs (Intel Xeon).", "r²SCAN+rVV10 relaxation (8 atoms, 6×6×6 k-mesh, 2 steps): 3 s on 16 vCPUs (AMD EPYC).", "r²SCAN+rVV10 single point with band energies, 3 runs (8 atoms, 4×4×4 k-mesh): from 9 s (bands at 21 k-points) to 12 s (bands at 59 k-points) on 4 vCPUs (Intel Xeon), summing to 33 s.", "r²SCAN+rVV10+SOC single point with band energies (8 atoms, 3×3×3 k-mesh, bands at 10 k-points): 3 s on 16 vCPUs (AMD EPYC).", "Together these used 6.4 vCPU-minutes."]}}